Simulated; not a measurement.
{"material": "amorphous SiO₂/largely crystalline HfO₂ with an oxide layer of 75% Ta and 25% Zr", "family": "dipole layers between amorphous silica and largely crystalline hafnia", "design": {"dopant": "Zr", "codopant": "Ta", "share": 75}, "added_cations_1e14_per_cm2": {"Ta": 5.44, "Zr": 1.81}, "method": "Learned potentials made this structure. NEP89 quenched the two films, and PET-MAD relaxed them, and then, with every mass set to 25 u, melted the middle of the stack at 5000 K, held it at 3200 K for 4.5 ps, cooled it to 1400 K in 9 ps and then to 100 K, and relaxed it. r²SCAN at 500 eV (PAW, Γ point, dipole correction) then relaxed it for up to 12 steps, towards 0.12 eV/Å. Atoms tagged 0 stayed where the potentials put them, and those tagged 2 moved as one body. The undoped stacks' and crystalline oxides' values were calculated beforehand in the DFT code, with the same PAW files. A threshold shift is the vacuum step of a blank, which is the same stack with a layer of HfO₂, less this stack's.", "check_against_measurements": "This method missed its check: for six elements, differences between mean shifts were 0.32 V off, where 0.25 was allowed and predicting no change gives 0.44. That supports a large change's direction, and not its size. The other quantities are unchecked. No measured shift was compared for Zr.", "limits": "There is no silicon channel, gate metal or fixed charge, and the layer was put at the interface by hand. The potentials have no explicit long-range electrostatics. PET-MAD's energies favour large dipoles more than r²SCAN's do, so it probably exaggerates differences between layers. The slab's free faces can set its gap. The melt's height is fixed by an assumed volume for each oxide, which the added thickness mostly repeats.", "note": "This is one small glass. Its step scatters from glass to glass by 0.6 to 1.2 V, depending on the layer, so only the mean of many is a prediction. A state's shares are as the DFT code divides it among the atoms, and another division would give other shares.", "zero_of_the_shifts": "The blank only adds HfO₂ to HfO₂, which should shift nothing, yet its vacuum step lies 0.26 ± 0.05 V from that of the stack with no layer, for an unknown cause. So the zero of these shifts is unsure by about that much, and those from the blank were mostly more negative than the measured ones. This layer's mean shift is negative from the blank and positive from the stack with no layer, so the calculation doesn't show which way it moves a threshold.", "threshold_shift_of_all_cells_V": {"mean": -0.092, "standard_error": 0.071, "cells": 126, "mean_from_the_stack_with_no_layer": 0.18}, "r2SCAN": {"vacuum_step_hafnia_less_silica_eV": -1.1, "slab_gap_eV": 3.784, "highest_filled_state_shares": {"Si": 0.0, "O": 0.96, "Hf": 0.04, "Ta": 0.0, "Zr": 0.0}, "lowest_empty_state_shares": {"Si": 0.02, "O": 0.35, "Hf": 0.04, "Ta": 0.57, "Zr": 0.02}, "threshold_shift_V": -0.319, "largest_force_left_eV_per_angstrom": 0.106, "dopants": {"Ta": {"effective_coordination_number": 4.49, "oxygen_bond_angstrom": 1.905, "share_of_its_oxygens_on_Si": 0.33, "share_of_its_oxygens_on_Hf": 0.56}, "Zr": {"effective_coordination_number": 5.43, "oxygen_bond_angstrom": 2.054, "share_of_its_oxygens_on_Si": 0.27, "share_of_its_oxygens_on_Hf": 0.55}}, "Si_O_Si_bridges": 42, "oxygens_on_one_Si": 12, "O_O_bonds": 0}, "structure_from_the_learned_potentials": {"cell_angstrom": [10.5, 10.5, 30.0], "elements": "Si O O Si Si Si Si O O Si Si O Si O O O O O O Si O O Si O O O O Si O Si O Si O O O O O O Si O O O Si O Si O Si Si O Si O Si Si O O Si O O O O O O O Si O Si O O O O O O O O O Hf Hf Hf O O O Hf O Hf O Hf O Hf Hf Hf O O O Hf O O Hf Hf O O Hf Hf O O O Hf O O Hf O O Hf O O O O O Hf Hf O O Hf O O Hf O O Hf Hf O O O O O O O O O O O Hf O O O O O O O O O O Ta O O O O O O Ta Ta O O O Ta O Zr O Zr Ta Ta O", "tags": "000110000011010101110110011001011111011101001111100011011110010010101010121212222212222122112112112121211122111211212122112212222111211211211122111111111111111111111111111", "positions_angstrom": [[0.76, 0.581, 6.068], [4.452, 4.374, 8.234], [8.65, 3.185, 6.957], [1.103, 2.199, 13.113], [9.668, 4.941, 10.619], [4.683, 7.5, 6.767], [5.706, 1.906, 6.16], [0.191, 9.733, 6.774], [2.17, 0.05, 5.415], [8.631, 1.666, 6.368], [7.512, 6.86, 10.803], [4.848, 7.711, 10.531], [9.533, 9.768, 7.917], [8.653, 8.503, 16.492], [4.379, 6.017, 6.154], [0.544, 5.027, 11.476], [1.183, 1.844, 6.993], [8.939, 10.416, 11.669], [8.662, 3.921, 11.46], [5.335, 0.687, 13.02], [5.341, 3.475, 5.895], [5.68, 10.041, 9.445], [8.014, 4.764, 12.66], [3.704, 10.429, 7.67], [3.813, 7.754, 8.123], [5.234, 9.906, 12.032], [9.071, 6.447, 10.646], [9.352, 4.511, 7.56], [2.787, 3.875, 6.257], [0.481, 5.148, 13.12], [4.206, 8.718, 5.777], [8.008, 8.508, 15.034], [10.157, 9.855, 9.398], [4.376, 7.074, 14.955], [5.856, 8.2, 17.148], [4.589, 1.939, 12.33], [7.197, 1.58, 5.617], [7.195, 8.418, 11.113], [3.255, 4.38, 9.338], [7.007, 5.869, 12.008], [8.646, 0.603, 7.61], [3.776, 3.774, 10.724], [1.56, 3.396, 7.204], [2.054, 3.38, 8.749], [3.496, 7.417, 9.674], [9.354, 5.411, 13.459], [1.699, 8.778, 11.823], [3.512, 2.251, 11.181], [2.457, 8.371, 10.443], [7.62, 7.162, 7.916], [9.89, 1.242, 5.374], [4.726, 0.668, 8.7], [5.727, 9.064, 10.758], [1.997, 2.226, 11.772], [8.622, 8.436, 7.913], [10.226, 9.733, 11.0], [6.968, 6.627, 9.298], [3.824, 1.327, 9.878], [1.905, 1.44, 14.305], [9.582, 4.357, 9.156], [0.354, 4.46, 6.925], [1.173, 10.334, 11.574], [4.675, 0.869, 5.44], [4.265, 4.461, 6.609], [6.928, 1.117, 13.168], [3.661, 10.243, 6.045], [2.877, 5.918, 9.669], [8.454, 5.859, 7.332], [0.66, 8.412, 18.58], [5.608, 1.663, 7.777], [4.605, 0.4, 14.405], [6.298, 7.531, 7.029], [1.866, 0.076, 19.596], [6.547, 1.578, 24.623], [2.437, 5.517, 20.072], [5.109, 1.577, 23.098], [6.08, 8.834, 19.127], [10.364, 5.073, 23.093], [6.221, 10.326, 22.811], [8.992, 5.072, 24.562], [3.695, 6.833, 22.618], [10.359, 1.577, 23.095], [0.956, 3.715, 13.678], [5.107, 8.579, 23.103], [3.693, 10.33, 22.615], [7.694, 10.326, 24.196], [8.954, 3.317, 22.61], [4.007, 6.773, 20.369], [7.697, 6.825, 24.196], [7.698, 3.322, 24.194], [0.681, 5.906, 18.335], [7.59, 4.651, 20.384], [3.736, 8.582, 24.575], [0.794, 1.732, 19.097], [7.961, 1.675, 20.482], [8.947, 6.827, 22.611], [3.477, 10.169, 20.61], [8.863, 10.259, 20.376], [1.295, 8.578, 24.623], [7.781, 2.85, 17.333], [2.444, 6.827, 24.2], [4.068, 3.338, 20.376], [6.23, 3.326, 22.802], [10.432, 1.517, 20.937], [10.175, 8.626, 21.012], [2.219, 4.775, 18.023], [0.981, 3.325, 22.802], [6.553, 5.073, 24.623], [0.724, 6.965, 20.167], [4.889, 5.048, 21.055], [1.307, 3.285, 16.822], [2.446, 3.325, 24.197], [4.406, 1.457, 21.021], [2.434, 8.178, 20.538], [0.974, 6.827, 22.81], [1.818, 0.6, 17.198], [0.972, 10.328, 22.809], [7.96, 6.648, 20.612], [2.442, 10.328, 24.199], [8.988, 8.577, 24.566], [2.439, 8.512, 13.227], [5.696, 3.128, 17.398], [3.737, 1.578, 24.572], [3.702, 3.324, 22.614], [4.685, 6.47, 16.892], [6.222, 6.828, 22.812], [1.301, 5.074, 24.623], [10.358, 8.578, 23.095], [5.113, 5.074, 23.099], [9.055, 7.022, 19.097], [6.316, 5.055, 16.516], [6.108, 6.86, 19.564], [8.944, 10.328, 22.609], [5.552, 2.776, 19.224], [4.904, 8.683, 20.937], [6.548, 8.576, 24.626], [4.308, 9.931, 18.701], [10.002, 3.321, 19.087], [1.295, 1.58, 24.624], [2.738, 5.886, 16.33], [2.387, 9.139, 17.953], [3.598, 7.385, 18.374], [3.741, 5.076, 24.568], [8.987, 1.572, 24.568], [7.355, 4.06, 13.961], [6.15, 0.997, 16.868], [1.409, 6.225, 13.829], [2.446, 2.967, 19.215], [7.514, 10.182, 18.637], [4.033, 2.52, 16.349], [7.529, 8.756, 20.679], [8.647, 0.444, 13.504], [10.104, 5.311, 21.024], [0.144, 8.239, 11.598], [9.332, 5.505, 16.334], [6.739, 9.453, 14.821], [4.319, 4.736, 18.073], [9.059, 9.125, 13.951], [2.505, 7.435, 14.883], [8.858, 3.316, 20.542], [10.076, 1.644, 13.176], [8.738, 0.844, 15.492], [3.302, 9.078, 16.11], [2.314, 1.955, 16.061], [9.692, 0.662, 18.386], [5.193, 9.879, 16.02], [7.506, 6.971, 14.703], [10.059, 7.286, 17.275], [8.124, 1.027, 17.249], [7.809, 5.296, 15.396], [1.101, 7.977, 16.074]]}, "structure_after_r2SCAN": {"cell_angstrom": [10.5, 10.5, 30.0], "elements": "Si O O Si Si Si Si O O Si Si O Si O O O O O O Si O O Si O O O O Si O Si O Si O O O O O O Si O O O Si O Si O Si Si O Si O Si Si O O Si O O O O O O O Si O Si O O O O O O O O O Hf Hf Hf O O O Hf O Hf O Hf O Hf Hf Hf O O O Hf O O Hf Hf O O Hf Hf O O O Hf O O Hf O O Hf O O O O O Hf Hf O O Hf O O Hf O O Hf Hf O O O O O O O O O O O Hf O O O O O O O O O O Ta O O O O O O Ta Ta O O O Ta O Zr O Zr Ta Ta O", "tags": "000110000011010101110110011001011111011101001111100011011110010010101010121212222212222122112112112121211122111211212122112212222111211211211122111111111111111111111111111", "positions_angstrom": [[0.76, 0.581, 6.068], [4.452, 4.374, 8.234], [8.65, 3.185, 6.957], [1.11, 2.256, 13.118], [9.688, 4.974, 10.609], [4.683, 7.5, 6.767], [5.706, 1.906, 6.16], [0.191, 9.733, 6.774], [2.17, 0.05, 5.415], [8.631, 1.666, 6.368], [7.538, 6.897, 10.79], [4.86, 7.72, 10.533], [9.533, 9.768, 7.917], [8.665, 8.594, 16.481], [4.379, 6.017, 6.154], [0.567, 5.083, 11.461], [1.183, 1.844, 6.993], [8.97, 10.476, 11.66], [8.69, 3.981, 11.483], [5.354, 0.716, 13.003], [5.341, 3.475, 5.895], [5.676, 10.047, 9.443], [8.058, 4.839, 12.682], [3.704, 10.429, 7.67], [3.813, 7.754, 8.123], [5.256, 9.914, 12.04], [9.094, 6.483, 10.608], [9.352, 4.511, 7.56], [2.787, 3.875, 6.257], [0.514, 5.218, 13.106], [4.206, 8.718, 5.777], [8.008, 8.564, 15.029], [10.162, 9.864, 9.39], [4.399, 7.195, 14.985], [5.86, 8.295, 17.164], [4.599, 1.953, 12.303], [7.197, 1.58, 5.617], [7.221, 8.458, 11.076], [3.255, 4.383, 9.335], [7.048, 5.936, 12.021], [8.646, 0.603, 7.61], [3.785, 3.785, 10.717], [1.56, 3.396, 7.204], [2.054, 3.38, 8.749], [3.508, 7.416, 9.677], [9.398, 5.496, 13.461], [1.708, 8.812, 11.818], [3.512, 2.264, 11.169], [2.465, 8.358, 10.456], [7.62, 7.162, 7.916], [9.89, 1.242, 5.374], [4.726, 0.668, 8.7], [5.736, 9.078, 10.757], [2.002, 2.26, 11.774], [8.622, 8.436, 7.913], [10.246, 9.777, 10.993], [6.969, 6.633, 9.3], [3.817, 1.338, 9.865], [1.908, 1.498, 14.311], [9.582, 4.357, 9.156], [0.354, 4.46, 6.925], [1.21, 10.367, 11.523], [4.675, 0.869, 5.44], [4.265, 4.461, 6.609], [6.938, 1.166, 13.138], [3.661, 10.243, 6.045], [2.883, 5.921, 9.664], [8.454, 5.859, 7.332], [0.64, 8.519, 18.591], [5.608, 1.663, 7.777], [4.623, 0.459, 14.397], [6.298, 7.531, 7.029], [1.854, 0.162, 19.616], [6.522, 1.67, 24.634], [2.445, 5.604, 20.08], [5.084, 1.669, 23.108], [6.074, 8.93, 19.143], [10.339, 5.165, 23.104], [6.196, 10.418, 22.821], [8.966, 5.163, 24.572], [3.67, 6.925, 22.629], [10.334, 1.669, 23.105], [0.965, 3.777, 13.667], [5.081, 8.67, 23.114], [3.668, 10.422, 22.626], [7.669, 10.418, 24.206], [8.928, 3.409, 22.621], [4.011, 6.859, 20.382], [7.672, 6.917, 24.206], [7.672, 3.414, 24.204], [0.713, 6.022, 18.347], [7.588, 4.742, 20.377], [3.71, 8.674, 24.586], [0.791, 1.82, 19.108], [7.96, 1.767, 20.487], [8.922, 6.919, 22.621], [3.47, 10.269, 20.618], [8.851, 10.348, 20.385], [1.27, 8.67, 24.633], [7.787, 2.922, 17.31], [2.419, 6.919, 24.21], [4.074, 3.431, 20.368], [6.205, 3.417, 22.813], [10.429, 1.606, 20.946], [10.156, 8.7, 21.019], [2.222, 4.864, 18.026], [0.955, 3.417, 22.813], [6.527, 5.165, 24.634], [0.731, 7.061, 20.177], [4.889, 5.132, 21.062], [1.327, 3.383, 16.815], [2.421, 3.417, 24.207], [4.391, 1.555, 21.031], [2.431, 8.27, 20.529], [0.948, 6.919, 22.82], [1.823, 0.697, 17.219], [0.946, 10.42, 22.82], [7.969, 6.746, 20.621], [2.417, 10.42, 24.21], [8.962, 8.669, 24.576], [2.439, 8.586, 13.232], [5.699, 3.199, 17.397], [3.712, 1.67, 24.582], [3.677, 3.416, 22.625], [4.707, 6.556, 16.912], [6.197, 6.92, 22.822], [1.275, 5.166, 24.633], [10.333, 8.67, 23.106], [5.088, 5.166, 23.109], [9.036, 7.111, 19.084], [6.313, 5.137, 16.529], [6.102, 6.959, 19.572], [8.918, 10.42, 22.619], [5.545, 2.82, 19.209], [4.894, 8.782, 20.949], [6.522, 8.668, 24.636], [4.295, 10.017, 18.712], [10.011, 3.418, 19.102], [1.27, 1.672, 24.635], [2.767, 5.971, 16.334], [2.382, 9.224, 17.972], [3.604, 7.462, 18.382], [3.716, 5.168, 24.578], [8.962, 1.664, 24.579], [7.401, 4.123, 13.977], [6.158, 1.052, 16.87], [1.457, 6.279, 13.818], [2.439, 3.06, 19.229], [7.532, 10.262, 18.651], [4.047, 2.575, 16.351], [7.521, 8.846, 20.693], [8.655, 0.489, 13.496], [10.085, 5.411, 21.029], [0.145, 8.289, 11.615], [9.346, 5.587, 16.367], [6.74, 9.506, 14.812], [4.32, 4.808, 18.092], [9.056, 9.167, 13.933], [2.52, 7.518, 14.899], [8.857, 3.414, 20.55], [10.088, 1.695, 13.175], [8.757, 0.911, 15.48], [3.292, 9.167, 16.122], [2.32, 2.037, 16.061], [9.692, 0.775, 18.373], [5.189, 9.943, 16.01], [7.518, 7.013, 14.735], [10.058, 7.378, 17.293], [8.124, 1.095, 17.232], [7.831, 5.34, 15.433], [1.11, 8.04, 16.086]]}, "run_times": ["melt and quench of 2 cells with the learned potential PET-MAD, 64 runs (171 atoms): 2,105 to 7,622 s each on 4 vCPUs (AMD EPYC, Intel Xeon).", "r²SCAN relaxation, 127 runs (171 atoms): 131 to 678 s each on 16 vCPUs (AMD EPYC, Intel Xeon).", "HSE06 single point, 4 runs (171 atoms): 549 to 724 s each on 16 vCPUs (AMD EPYC)."]}